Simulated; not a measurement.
{"formula": "SrGe2", "space_group": "P-3m1", "property": "relaxed structure and ground state", "method": {"name": "r²SCAN+rVV10", "program": "dft", "in_general": "The crystal is relaxed with density functional theory in a plane-wave PAW code, using r²SCAN+rVV10, with spin. That is r²SCAN, a meta-GGA functional, with the nonlocal rVV10 term for dispersion forces. DFT starts from a learned potential's guess (PET-MAD or PET-OMat) where that lies near the starting structure, and from the starting structure too where the guess goes far. A few collinear magnetic orders are tried wherever a moment survives, and the relaxation keeps the starting symmetry unless such an order lowers it. All this is at 0 K, for perfectly ordered crystals, without zero-point energy, spin–orbit coupling or a Hubbard U."}, "structure": {"cell": {"a": 4.11, "c": 5.128}, "sites": [["Sr", "1a", 0, 0, 0], ["Ge", "2d", "1/3", "2/3", 0.4043]], "relaxed_in": "r²SCAN+rVV10", "starting_structure": "a measured one from the Crystallography Open Database", "before_relaxation": {"space_group": "P-3m1", "cell": {"a": 4.104, "c": 5.165}, "sites": [["Sr", "1a", 0, 0, 0], ["Ge", "2d", "1/3", "2/3", 0.406]]}}, "values": {"volume_Å3_per_atom": 25.0, "density_g_per_cm3": 5.16, "formation_energy_eV_per_atom": -0.594, "cohesive_energy_eV_per_atom": 3.95, "band_gap_eV": 0.0, "magnetic_order": "none"}, "measured": ["Measured at an unlisted temperature: a = 4.104 Å and c = 5.165 Å (Zeitschrift für Naturforschung B 34, 524, 1979; COD 7221212). That crystal was made under high pressure. The relaxed volume is 0.4% smaller. In the measured cell, the relaxed fractional coordinates put every atom within 0.01 Å of its measured place."], "notes_on_the_results": {"notes": ["Relaxed SrGe₂: space group P-3m1, 3 atoms in the primitive cell, 25.00 Å³ per atom, 5.16 g/cm³", "Neighbours: Sr has 6 Ge at 3.15 Å [octahedron, angles 81 to 99°]. Ge has 3 Ge at 2.57 Å and 3 Sr at 3.15 Å.", "Formation energy: −0.594 eV per atom, from fcc Sr (space group Fm-3m, ferromagnetic in r²SCAN+rVV10, unlike the real metal; the moments lower it by about 8 meV per atom) and Ge (space group Fd-3m).", "Magnetism: no moments survive from a start with parallel spins.", "Band gap (r²SCAN+rVV10): none, as the valence and conduction bands overlap, by at least 0.39 eV. The density of states at the Fermi level, averaged over about 0.1 eV, is 0.10 per eV per atom."]}, "run_times": {"this_calculation": ["r²SCAN+rVV10 single point, 3 runs (3 atoms): from 6 s (144 k-points, spin-polarised) to 7 s (525 k-points, spin-polarised, light settings) on 4 vCPUs, summing to 19 s.", "r²SCAN+rVV10 relaxation, 2 runs (3 atoms, 5 steps): 7 s (288 k-points) and 10 s (486 k-points) on 4 vCPUs (Intel Xeon).", "r²SCAN+rVV10 relaxation (3 atoms, 3,328 k-points, 6 steps): 9 s on 16 vCPUs (AMD EPYC).", "r²SCAN+rVV10 single point with band energies, 3 runs (3 atoms, 800 k-points): from 4 s (bands at 48 k-points) to 8 s (bands at 42 k-points) on 4 vCPUs (AMD EPYC), summing to 17 s.", "r²SCAN+rVV10 single point with band energies (3 atoms, 800 k-points, bands at 1,210 k-points): 9 s on 16 vCPUs (AMD EPYC).", "Together these used 8.3 vCPU-minutes."]}}